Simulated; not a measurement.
{"formula": "Ac2ZnSnO6", "space_group": "P2_1/c", "property": "relaxed structure and formation energy", "method": {"name": "r²SCAN", "program": "dft", "known_error": "On oxides and halides in our tests, it missed measured formation enthalpies by 0.07 eV per atom and volumes by 1% on average."}, "notes": ["A learned potential took the relaxation's first steps, and DFT finished it. No distortion of lower symmetry was looked for, except any that an order of spins or orbitals brings, so the crystal may be unstable against one.", "The values with spin–orbit coupling rest on a further run, with no atom moved. All the others leave it out.", "The hull is built from a list of measured and predicted phases of these elements, in the same method. Most of those were relaxed by a learned potential and then loosely by DFT, which in a few left the potential's cell as it was.", "A label such as O1 counts that element's sites, in the structure's order.", "Through its 6 O, Zn shares faces with 2 Ac, edges with 6 Ac, and corners with 6 Sn. Through its 9 O, Ac shares faces with 1 Zn and 1 Sn, edges with 3 Zn, 6 Ac and 3 Sn, and corners with 6 Ac. Through its 6 O, Sn shares faces with 2 Ac, edges with 6 Ac, and corners with 6 Zn.", "The formation energy is relative to hcp Zn, fcc Ac, grey Sn and O₂ molecules.", "Our list of phases has no other structure of this formula, so none was compared.", "Actinium has no stable isotope, so this crystal is radioactive.", "The gap in r²SCAN is typically 20 to 30% too narrow, by our tests."], "structure": {"cell": {"a": 5.786, "b": 5.79, "c": 10.006, "beta": 125.27}, "sites": [["Zn", "2a", 0, 0, 0], ["Ac", "4e", 0.2429, 0.0291, 0.7495], ["Sn", "2d", 0.5, 0, 0.5], ["O", "4e", 0.1822, 0.2158, 0.4603], ["O", "4e", 0.2446, 0.721, 0.4594], ["O", "4e", 0.3275, 0.0161, 0.2531]], "relaxed_in": "r²SCAN", "before_relaxation": {"source": "a calculated one from the Alexandria database", "space_group": "P2_1/c", "cell": {"a": 5.825, "b": 5.885, "c": 10.097, "beta": 125.1}, "sites": [["Zn", "2a", 0, 0, 0], ["Ac", "4e", 0.2404, 0.0388, 0.7494], ["Sn", "2d", 0.5, 0, 0.5], ["O", "4e", 0.1718, 0.2093, 0.4563], ["O", "4e", 0.246, 0.7157, 0.4544], ["O", "4e", 0.336, 0.0231, 0.2535]]}}, "values": {"formation_energy_eV_per_atom": -2.772, "energy_above_hull_meV_per_atom": 0, "cohesive_energy_eV_per_atom": 5.65, "band_gap_eV": 3.28, "gap_is_direct": true, "least_direct_gap_eV": 3.28, "density_g_per_cm3": 8.91, "volume_Å3_per_atom": 13.69, "magnetic_order": "none", "formation_energy_with_spin_orbit_eV_per_atom": -2.766, "band_gap_with_spin_orbit_eV": 3.29, "least_direct_gap_with_spin_orbit_eV": 3.29, "dimensions_of_bonding": 3, "is_polar": false, "nearest_neighbours_Å": {"Sn–O": 2.06, "Zn–O": 2.11, "Ac–O": 2.52}, "neighbours": {"Zn": "6 O at 2.11 Å [ZnO₆ octahedron]", "Ac": "9 O at 2.52 to 3.19 Å [1 more O at 3.30 Å]", "Sn": "6 O (4 at 2.06 and 2 at 2.07 Å) [SnO₆ octahedron]", "O1": "1 Sn at 2.06 Å, 1 Zn at 2.11 Å (Sn–O–Zn 157°) and 3 Ac (1 at 2.55, 1 at 2.76 and 1 at 2.91 Å)", "O2": "1 Sn at 2.07 Å, 1 Zn at 2.11 Å (Sn–O–Zn 157°) and 3 Ac (1 at 2.55, 1 at 2.76 and 1 at 2.92 Å)", "O3": "1 Sn at 2.06 Å, 1 Zn at 2.11 Å (Sn–O–Zn 156°) and 3 Ac (1 at 2.52, 1 at 2.68 and 1 at 3.19 Å)"}, "shortest_distances_of_other_pairs_Å": {"Zn–Ac": 3.4, "Ac–Sn": 3.41}, "lowest_mixture_of_other_formulas": [{"formula": "Ac2Sn2O7", "space_group": "Fd-3m", "share_of_atoms": 0.55, "formation_energy_eV_per_atom": -2.761, "structure_is_by_analogy": true}, {"formula": "Ac2O3", "space_group": "P-3m1", "share_of_atoms": 0.25, "formation_energy_eV_per_atom": -3.6, "structure_is_from": "the Materials Project"}, {"formula": "ZnO", "space_group": "P6_3mc", "share_of_atoms": 0.2, "formation_energy_eV_per_atom": -1.636, "structure_is_from": "the Materials Project"}], "energy_above_that_mixture_meV_per_atom": -26}, "notes_on_the_results": {"notes": ["No moments survive from a start with parallel spins.", "The band gap is direct, at Γ."]}, "run_times": {"relaxation_and_ground_state": ["The learned potential PET-MAD, first guess at the structure, which DFT may not use (20 atoms): 11 s on 4 vCPUs (AMD EPYC).", "r²SCAN single point, 2 runs (20 atoms): 20 s (24 k-points) and 75 s (36 k-points, spin-polarised) on 4 vCPUs (Intel Xeon).", "r²SCAN single point (20 atoms, 150 k-points): 30 s on 16 vCPUs (Intel Xeon).", "r²SCAN relaxation (20 atoms, 36 k-points, 7 steps): 25 s on 16 vCPUs (AMD EPYC).", "r²SCAN single point with band energies, 2 runs (20 atoms, 36 k-points): 9 s (bands at 40 k-points) and 35 s (bands at 96 k-points) on 16 vCPUs.", "r²SCAN+SOC single point with band energies (20 atoms, 24 k-points, bands at 12 k-points): 36 s on 16 vCPUs (AMD EPYC).", "Together these used 43 vCPU-minutes."]}}